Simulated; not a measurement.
{"formula": "Y3Ag4Al2", "space_group": "C2/m", "property": "electric field gradients and quadrupole couplings", "method": {"name": "r²SCAN", "program": "dft", "known_error": "In our tests on 74 crystals, 83 quadrupole couplings of various elements lay typically 10% from the measured ones, and within 25% four times in five, though small ones can be far off."}, "notes": ["The gradients are for atoms at rest. Vzz is the tensor's principal value of largest size. A coupling is the size of eQVzz/h, for the isotope's tabulated quadrupole moment Q (Stone, IAEA, INDC(NDS)-0833, 2021). A site's number counts its element's sites in the structure's order."], "caution": "Some of these results are doubtful; see the notes after them.", "values": {"sites": {"Y1": {"Vzz_1e21_V_per_m2": -3.25, "asymmetry": 0.29}, "Y2": {"Vzz_1e21_V_per_m2": -1.81, "asymmetry": 0.54}, "Ag1": {"Vzz_1e21_V_per_m2": 9.11, "asymmetry": 0.32}, "Ag2": {"Vzz_1e21_V_per_m2": 14.6, "asymmetry": 0.3}, "Al": {"Vzz_1e21_V_per_m2": 3.12, "asymmetry": 0.34, "Vzz_axis": "at 76° to its shortest bond (to Ag)", "isotope": "27Al", "quadrupole_coupling_size_MHz": 11.1, "highest_NQR_line_MHz": 3.25}}}, "structure": {"cell": {"a": 10.795, "b": 4.588, "c": 8.749, "beta": 115.29}, "sites": [["Y", "2a", 0, 0, 0], ["Y", "4i", 0.3496, 0, 0.3172], ["Ag", "4i", 0.0849, 0, 0.4104], ["Ag", "4i", 0.2841, 0, 0.9368], ["Al", "4i", 0.3596, 0, 0.6899]], "relaxed_in": "r²SCAN", "starting_structure": "a calculated one from the Alexandria database"}, "ground_state": {"method": "r²SCAN", "program": "dft", "energy_above_hull_meV_per_atom": 43, "magnetic_order": "none"}, "notes_on_the_results": {"notes": ["By Löwdin's projections, Al's p orbital along the axis of Vzz holds 0.84 electrons, and the two across it 1.00 each on average. These counts move charge from anions to cations, so they compare only between sites with like neighbours, and to about 0.03 electron. In our tests an imbalance of under 0.2 electron followed the gradient poorly.", "At Y1, Y2, Ag1 and Ag2, a coarser mesh of k-points may change the gradient by up to a quarter, or by 0.04 × 10²¹ V/m² where it is small."]}, "run_times": {"this_property": ["r²SCAN single point with electric field gradients, 2 runs (9 atoms): 18 s (960 k-points) and 33 s (2,160 k-points) on 16 vCPUs (AMD EPYC).", "r²SCAN single point (9 atoms, 450 k-points): 14 s on 16 vCPUs (AMD EPYC).", "Together these used 17 vCPU-minutes."]}}